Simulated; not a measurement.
{"formula": "Ca2SnGe2", "space_group": "P4/mbm", "property": "orbital make-up of the electronic states", "method": {"name": "r²SCAN, with Löwdin's projections of the states", "program": "our DFT code", "known_error": "In our tests on 61 crystals, our DFT code and VASP agreed within 0.05 eV on a centre and 1 point on a share nine times in ten, but another choice of orbitals often changes a share by 10 to 60% of itself, and typically moves a centre by 0.1 eV, or by 0.3 for an early metal's d and 0.7 for a metal's p."}, "notes": ["Our DFT code projects the states on free atoms' orbitals, made orthogonal by Löwdin's method, and our own script averages over energy, so counts and shares are approximate.", "A shell's centre is the mean energy of the middle 80% of its filled states, over all its element's atoms, and its marks are the means around their 10% and 90% points. Its count includes its share of the bonds, so a formally empty shell has one too.", "Energies are from the Fermi level, and states are counted down to −17 eV. A shell may have gaps between its marks, so its centre is a mean and needn't be a level. Weight in a distant band can pull a mark far out, and the centre too.", "Densities of states are of both spins, and are converged to about 5%, except beside narrow peaks and in dips. Those at the Fermi level are averaged over about 0.1 eV, so beside a steep edge they take in its tail.", "The rest of the states lies in shells that aren't named, such as most elements' outer s, or in no orbital, as between the atoms. Most metals' empty p shells aren't projected on, so their neighbours' counts and shares take in part of that weight.", "The empty d shell of Ca is projected on for the shares, and not for the counts.", "The d shell of Ca is wide enough to take in part of the neighbours' states, so its weight at the Fermi level can be too high.", "These states are calculated without spin–orbit coupling, which would split Sn 5p."], "structure": {"cell": {"a": 7.415, "c": 4.457}, "sites": [["Ca", "4g", 0.1772, 0.6772, 0], ["Sn", "2b", 0, 0, 0.5], ["Ge", "4h", 0.381, 0.881, 0.5]], "relaxed_in": "r²SCAN", "starting_structure": "a calculated one from the Materials Project"}, "values": {"filled_shells": {"Sn 5s": {"electrons_per_atom": 1.6, "centre_eV": -6.87, "lower_mark_eV": -9.5, "upper_mark_eV": -1.6}, "Sn 5p": {"electrons_per_atom": 2.9, "centre_eV": -2.6, "lower_mark_eV": -7.1, "upper_mark_eV": -0.6}, "Ge 4s": {"electrons_per_atom": 1.6, "centre_eV": -8.28, "lower_mark_eV": -10.4, "upper_mark_eV": -3.7}, "Ge 4p": {"electrons_per_atom": 3.4, "centre_eV": -2.37, "lower_mark_eV": -6.4, "upper_mark_eV": -0.5}}, "states_at_the_fermi_level_per_eV_per_atom": 0.39, "mean_states_per_eV_per_atom_in_ranges_from_the_fermi_level": {"−1.5 to 0 eV": 0.48, "−0.3 to 0 eV": 0.41, "0 to 0.3 eV": 0.33, "0 to 1.5 eV": 0.31}, "shares_at_the_fermi_level_percent": {"Ge 4p": 46, "Ca 3d": 23, "Sn 5p": 14, "Sn 5s": 8, "Ge 4s": 6, "the rest": 4}, "states_at_the_fermi_level_per_eV_per_atom_of_its_element": {"Ca 3d": 0.22, "Sn 5s": 0.15, "Sn 5p": 0.27, "Ge 4s": 0.056, "Ge 4p": 0.44}}, "ground_state": {"method": "r²SCAN", "program": "our DFT code", "energy_above_hull_meV_per_atom": 19, "magnetic_order": "none"}, "notes_on_the_results": {"notes": ["Within 1.5 eV of the Fermi level the density of states, per eV and atom and averaged over about 0.1 eV, is highest (0.68) at −0.60 eV. It stays above half of that from −1.13 to +0.08 eV. Within 1.5 eV of the Fermi level it is lowest (0.21) at +0.60 eV."]}, "run_times": {"this_property": ["Our DFT code, r²SCAN single point with density of states, 2 runs (10 atoms, 200 k-points, 1,215-point k-mesh for the density of states): 10 to 19 s each on 16 vCPUs.", "Of these, the runs added for the analysis of the shells used 2.7 vCPU-minutes.", "Of these, the runs added for the analysis of the Fermi level used 5.1 vCPU-minutes."]}}